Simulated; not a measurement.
{"formula": "Y2Ni3RhGa4", "space_group": "P-4m2", "property": "optical response and colour of a metal", "method": {"name": "r²SCAN", "program": "dft", "known_error": "In our tests on 21 metals, its reflectance near 633 nm missed the measured one by 4 percentage points in the median, but by 19 to 28 in copper, TiN and AuAl₂, and in an earlier test by 38 in VN."}, "notes": ["The spectrum is that of independent particles, without local fields or spin–orbit coupling. The free electrons' damping isn't calculated, but taken as 0.1 eV. The transitions between bands are smeared by 0.1 eV, and their lifetimes, which would smooth peaks and dips, are left out.", "A reflectance is a flat surface's at normal incidence, and the colour is that of its mirror reflection in daylight. They and ε are means over polarisations. The film is free-standing and has that mean ε, and the sunlight is AM1.5G. The sphere is far smaller than the wavelength, and a value for a range is a mean over photon energy.", "The lowest plasmon is taken as the first energy at which ε₁ rises through zero with an ε₂ under 2, or under 5 if that zero is sharp. The strongest peak of energy loss can lie far higher. Over 8 eV ε₁ often grazes zero, so the plasmon can be many eV wide, and another zero could have counted. Its energy hasn't been tested against measurement."], "structure": {"cell": {"a": 4.068, "c": 9.869}, "sites": [["Y", "2g", 0, 0.5, 0.2527], ["Ni", "1a", 0, 0, 0], ["Ni", "2g", 0, 0.5, 0.6292], ["Rh", "1b", 0.5, 0.5, 0], ["Ga", "1c", 0.5, 0.5, 0.5], ["Ga", "1d", 0, 0, 0.5], ["Ga", "2g", 0, 0.5, 0.8654]], "relaxed_in": "r²SCAN", "starting_structure": "a calculated one from the Alexandria database"}, "values": {"unscreened_plasma_energy_of_free_electrons_eV": 4.6, "least_unscreened_plasma_energy_over_polarisations_eV": 3.72, "polarisation_of_plasmon_and_onset": "across c", "lowest_plasmon_eV": 14.21, "interband_onset_eV": null, "reflectance_percent": {"450 nm": 52, "550 nm": 56, "633 nm": 60, "650 nm": 60}, "permittivity_at_633_nm": {"ε1": -6.5, "ε2": 16}, "interband_ε2": {"0.5 eV": 81, "0.75 eV": 45, "1 eV": 33, "1.25 eV": 23, "1.5 eV": 19, "2 eV": 15, "3 eV": 8.8, "5 eV": 6.2}, "plasmonic_quality_−ε1/ε2_at_633_nm": 0.4, "colour_CIELAB": {"L*": 80, "a*": 2, "b*": 5, "C*": 5}, "sunlight_absorbed_by_an_opaque_piece_percent": 37, "daylight_through_a_10_nm_film_percent": 30, "width_of_hyperbolic_range_eV": 0.0, "absorption_of_a_small_sphere_in_water_um2_per_um3": {"400 to 700 nm": 22, "700 to 1350 nm": 5.5}, "mean_interband_ε2_from_800_to_2500_nm": 36}, "ground_state": {"method": "r²SCAN", "program": "dft", "energy_above_hull_meV_per_atom": 14, "magnetic_order": "none"}, "notes_on_the_results": {"notes": ["The free electrons' plasma energy is 4.60 eV (5.0 across c and 3.7 along c). The plasmon is given for light polarised across c, where the crystal conducts best. That polarisation's ε₁ first rises through zero at 3.80 eV, but with an ε₂ of 7.0 that is too damped to count as a plasmon. The lowest zero that is sharp, or has little loss, is the plasmon at 14.21 eV.", "For light polarised across c, the ε₂ of the transitions between bands is already over 1 at 0.3 eV, the lowest energy that is looked at, so no onset is given. A clear window, in which it stays under 1 just above the plasmon, is looked for only where the plasmon lies under 5 eV.", "The absorption of a small sphere of it in water has no strong, clear peak between 0.5 and 5 eV, but rises to 66 μm² per μm³ by 5 eV. The sphere's plasmon needs ε₁ near −3.5 and a small ε₂.", "From 5.01 eV to 6.87 eV, ε₁ is negative for one polarisation and positive for another, and that is the widest of several such stretches. But to count as hyperbolic it has to be larger in size than ε₂ in both, and no such range is 0.05 eV wide. Within that stretch it comes nearest at 5.71 eV, where ε is 0.87 + 6.5i across c and −1.0 + 7.4i along c."]}, "run_times": {"this_property": ["r²SCAN single point with independent-particle optics (10 atoms, 384 k-points, 192-point k-mesh for the optics, 156 bands, k·p interpolation between the k-points): 2.0 min on 4 vCPUs (AMD EPYC)."]}}